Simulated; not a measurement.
{"formula": "K3NpO4(OH)2·2H2O", "space_group": "P2_1/c", "property": "refractive index and optical absorption", "method": {"name": "r²SCAN by independent particles, moved to HSE06's gap, without excitons, local fields, phonons or spin–orbit coupling", "program": "dft", "known_error": "In our tests on 54 crystals with direct gaps over 1.2 eV, it missed the refractive index measured below the gap by 3% on average, while Abbe numbers were about a quarter too high, and absorption near the edge was often only half the measured."}, "notes": ["The onsets share the error of HSE06's gap. In our three tests on gaps that end in an empty f level, HSE06 without spin–orbit coupling lay 0 to 1.1 eV above the measured optical gap.", "Coordinates of k are in the reciprocal axes of the conventional cell.", "The remaining notes are on the crystal's structure and ground state.", "Where empty 5f levels set the gap, that in r²SCAN can be far narrower than a hybrid functional's, and we haven't tested it against measurement.", "With spin–orbit coupling a gap in r²SCAN is usually too narrow, so it needn't be nearer the real one than the gap without."], "caution": "Some of these results are doubtful; see the notes after them.", "values": {"refractive_index_at_long_wavelengths": 1.69, "electronic_permittivity": 2.84, "refractive_index_at_589_nm": 1.71, "refractive_index_at_589_nm_by_polarisation": {"at 43° from c": 1.61, "along b": 1.74, "at 14° from a": 1.78}, "birefringence_at_long_wavelengths": 0.155, "birefringence_at_589_nm": 0.17, "abbe_number": 34, "onset_of_direct_absorption_at_1_per_μm_eV": 4.63, "onset_above_band_gap_eV": 0.92, "onset_of_direct_absorption_at_10_per_μm_eV": 4.8, "direct_absorption_at_589_nm_per_μm": 0, "efficiency_of_an_ideal_solar_cell_0.5_μm_thick_by_direct_absorption_percent": 0.1}, "structure": {"cell": {"a": 7.8, "b": 8.35, "c": 7.712, "beta": 119.4}, "sites": [["K", "2a", 0, 0, 0], ["K", "4e", 0.4133, 0.1943, 0.4595], ["Np", "2c", 0, 0, 0.5], ["O", "4e", 0.1347, 0.1954, 0.5793], ["O", "4e", 0.1714, 0.5657, 0.903], ["O", "4e", 0.224, 0.6048, 0.3206], ["O", "4e", 0.4467, 0.5025, 0.6879], ["H", "4e", 0.1916, 0.7155, 0.3328], ["H", "4e", 0.3634, 0.5406, 0.5479], ["H", "4e", 0.4306, 0.5378, 0.3032]], "relaxed_in": "r²SCAN", "starting_structure": "a calculated one from the Materials Project"}, "ground_state": {"method": "r²SCAN", "program": "dft", "energy_above_hull_meV_per_atom": 0, "magnetic_order": "none"}, "notes_on_the_results": {"notes": ["Every transition is moved up by 1.90 eV, which makes the least direct gap 3.71 eV, as in HSE06. That is also its band gap.", "The transition across r²SCAN's least direct gap, at the zone-boundary point k = (0.5, 0, 0), is forbidden or nearly so: its Kane energy 2|p|²/m is under 0.01 eV. No transition at that point up to 3.0 eV higher has a mean Kane energy of 1 eV.", "Direct absorption that is under 1 per μm, but can still matter in a thick piece, begins at the least direct gap of 3.71 eV.", "Some polarisation reaches 1 per μm at 4.62 eV, and at 4.73 eV all of them do, a spread of 0.12 eV. The first polarisation lies at 24° from c and the last at 57° from c, 82° apart.", "Up to 11 eV, the mean ε₂, smoothed, has 7 peaks, of which the lowest in energy and the most prominent are 2.9 at 4.9 eV, 4.1 at 7.9 eV, 3.4 at 9.2 eV and 3.7 at 10.6 eV.", "The shift exceeds the gap that it corrects, so the strength of the absorption near the edge is uncertain. With an empty 5f shell, the real absorption can begin far under HSE06's gap. UO₃'s begins about 1 eV under it (Wei et al., Chem. Sci. 16, 6744, 2025), and uranyl salts absorb from 2.5 eV (Skrodzki et al., Sci. Rep. 8, 11629, 2018), though our HSE06 gives UO₂F₂ a gap of 5.0 eV. If p, d or f levels of Np form a band edge, spin–orbit coupling mixes them, which can brighten a weak or forbidden transition, though not one that parity forbids, and can shrink the spread between polarisations. r²SCAN misplaces the f levels of Np, so the transitions from or to them are unreliable.", "Spin–orbit coupling, which is left out, narrows the least direct gap by 0.39 eV, and may move the onsets by as much."]}, "run_times": {"this_property": ["HSE06 single point with band energies (36 atoms, 3×3×3 k-mesh, bands at 7 k-points): 4.8 min on 16 vCPUs (AMD EPYC).", "r²SCAN single point with independent-particle optics, 2 runs (36 atoms, 48 k-points): 23 s (1 k-point for the optics, 74 empty bands) and 3.7 min (123 empty bands) on 16 vCPUs (AMD EPYC).", "Together these used 2.4 vCPU-hours."]}}